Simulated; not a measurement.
{"formula": "Y4Co3Ga16", "space_group": "P4/mmm", "property": "relaxed structure and formation energy", "method": {"name": "r²SCAN", "program": "dft", "known_error": "On alloys and other crystals with few anions or none in our tests, it missed measured formation enthalpies by 0.05 eV per atom and volumes by 1.5% on average. Its competing phases and elements may have used one too. Put on one zero, their energies agreed within 0.13 meV per atom in nine of ten, but about one magnetic run in fifty ended in another state."}, "notes": ["A learned potential took the relaxation's first steps, and DFT finished it. No distortion of lower symmetry was looked for, except any that an order of spins or orbitals brings, so the crystal may be unstable against one.", "The hull is built from a list of measured and predicted phases of these elements, in the same method. Most of those were relaxed by a learned potential and then loosely by DFT, which in a few left the potential's cell as it was.", "In our tests the cohesive energies of 22 transition metals missed by 0.4 eV per atom on average, and a compound carries its elements' errors in proportion.", "The states at the Fermi level are averaged over about 0.1 eV.", "A label such as Co1 counts that element's sites, in the structure's order.", "Our list of phases has no other structure of this formula, so none was compared.", "r²SCAN puts the magnetic metals Cr, Fe and Co too low in energy beside many of their compounds, so one that has been made can seem unstable, most of all where that element is among its competing phases. In our tests, the formation energies of CoSb, Co₂P, Zr₂Co, HfCo₂, FeGe, FeSi and Cr₃Si lay about 0.1 to 0.2 eV per atom above measured ones, but those of Pt's alloys with Cr or Fe (CrPt₃, FePt, FePt₃ and Fe₃Pt) lay about as far below."], "structure": {"cell": {"a": 5.978, "c": 11.015}, "sites": [["Y", "4i", 0, 0.5, 0.1953], ["Co", "1a", 0, 0, 0], ["Co", "2e", 0, 0.5, 0.5], ["Ga", "2g", 0, 0, 0.2194], ["Ga", "2h", 0.5, 0.5, 0.1931], ["Ga", "4j", 0.281, 0.281, 0], ["Ga", "8r", 0.2493, 0.2493, 0.3854]], "relaxed_in": "r²SCAN", "before_relaxation": {"source": "a calculated one from the Materials Project", "space_group": "P4/mmm", "cell": {"a": 6.043, "c": 11.124}, "sites": [["Y", "4i", 0, 0.5, 0.1948], ["Co", "1a", 0, 0, 0], ["Co", "2e", 0, 0.5, 0.5], ["Ga", "2g", 0, 0, 0.2192], ["Ga", "2h", 0.5, 0.5, 0.1981], ["Ga", "4j", 0.2805, 0.2805, 0], ["Ga", "8r", 0.2503, 0.2503, 0.3851]]}}, "values": {"formation_energy_eV_per_atom": -0.512, "energy_above_hull_meV_per_atom": 0, "cohesive_energy_eV_per_atom": 3.82, "band_gap_eV": 0.0, "states_at_fermi_level_per_eV_per_atom": 0.16, "unenhanced_sommerfeld_coefficient_mJ_per_K2_per_mol_of_atoms": 0.39, "density_g_per_cm3": 6.95, "volume_Å3_per_atom": 17.12, "magnetic_order": "none", "dimensions_of_bonding": 3, "is_polar": false, "nearest_neighbours_Å": {"Co–Ga": 2.38, "Ga–Ga": 2.52, "Y–Ga": 2.98}, "neighbours": {"Y": "12 Ga at 2.98 to 3.03 Å", "Co1": "6 Ga (4 at 2.38 and 2 at 2.42 Å) [octahedron]", "Co2": "8 Ga at 2.46 Å [cube]", "Ga1 and Ga3": "1 Co at 2.38 to 2.42 Å, 4 Ga at 2.62 to 2.82 Å and 4 Y at 3.00 to 3.03 Å", "Ga2": "8 Ga (4 at 2.82 and 4 at 3.00 Å) and 4 Y at 2.99 Å [cuboctahedron]", "Ga4": "2 Co at 2.46 Å, 7 Ga at 2.52 to 3.00 Å and 2 Y at 2.98 Å"}, "shortest_distances_of_other_pairs_Å": {"Y–Co": 3.36}, "lowest_mixture_of_other_formulas": [{"formula": "YCoGa5", "space_group": "P4/mmm", "share_of_atoms": 0.685, "formation_energy_eV_per_atom": -0.449, "structure_is_from": "the Materials Project"}, {"formula": "YGa2", "space_group": "P6/mmm", "share_of_atoms": 0.163, "formation_energy_eV_per_atom": -0.773, "structure_is_from": "the Materials Project"}, {"formula": "Y2Co3Ga9", "space_group": "Cmcm", "share_of_atoms": 0.152, "formation_energy_eV_per_atom": -0.457, "structure_is_from": "the Materials Project"}], "energy_above_that_mixture_meV_per_atom": -10}, "notes_on_the_results": {"notes": ["The formation energy is relative to hcp Y (ferromagnetic in r²SCAN, unlike the real metal; the moments lower it by about 40 meV per atom), ferromagnetic fcc Co (lower in r²SCAN than its usual form) and α-Ga.", "The relaxed crystal is itself among the listed phases, one from the Materials Project, and the Materials Project or the COD lists a sample in its space group.", "No lower state came from starting with parallel or opposed spins."]}, "run_times": {"relaxation_and_ground_state": ["r²SCAN single point, 11 runs: from 15 s (23 atoms, 100 k-points, light settings) to 4.8 min (46 atoms, 54 k-points, spin-polarised, light settings) on 4 vCPUs, summing to 19 min.", "r²SCAN single point (23 atoms, 100 k-points, spin-polarised, light settings): 29 s on 16 vCPUs (Intel Xeon).", "r²SCAN relaxation (23 atoms, 100 k-points, 5 steps): 30 s on 4 vCPUs (AMD EPYC 9R45).", "r²SCAN single point with band energies (23 atoms, 128 k-points, bands at 65 k-points): 2.0 min on 4 vCPUs (Intel Xeon Platinum 8259CL).", "Together these used 95 vCPU-minutes."]}}